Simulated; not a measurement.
{"material": "amorphous Y₀.₈B₀.₂O₁.₅ on GaN", "family": "amorphous insulators on GaN and silicon carbide", "design": {"channel": "GaN", "host": "Y", "guest": "B", "share": 0.2, "nitrogen": 0}, "what": "one periodic stack of amorphous Y₀.₈B₀.₂O₁.₅ and GaN(0001), with two interfaces", "formula": "Ga120Y35B9H18N120O75", "method": "Quenched from the melt with the learned potential PET-MAD, and partly relaxed in r²SCAN with the channel's inner planes held. The barriers use this stack's line-up, HSE06 edges for the channel, and dielectric-dependent PBE0 edges for the vibrating glass. The channel is two mirrored halves, whose backs are capped with hydrogen and face each other across a gap.", "check_against_measurements": {"summary": "Barriers for holes were compared with 18 photoemission values from three groups, mostly of simple oxides on GaN. A change of insulator within one group's values was 0.63 eV off, against 1.03 eV for predicting no change, but among the metal oxides alone it was hardly better than predicting no change. Barriers for electrons failed the same check (1.6 eV off, no better than no change), and oxynitrides, the interface's own dipole and the other properties are unchecked.", "properties": {"barrier for holes": {"bar": "missed, with an error in a change of 0.63 eV, where 0.5 was allowed and predicting no change gives 1.03", "least_change_taken_as_resolved": "0.65 eV"}}, "failed": {"barrier for electrons": "an error in a change of 1.63 eV, against a bar of 0.50 and 1.60 for predicting no change"}}, "known_limit": "Against 12 measured cases on GaN and SiC, ten of this method's conduction edges were within about 0.8 eV, as often high as low. MgO's was about 3 eV too low, and that of an oxide of Al and Ti 1.5 eV too high. So a change in the barrier for electrons between insulators was no better than predicting none.", "caveats": ["By our own rule, a cell is partly crystallised if its cations' strongest Bragg peak is over half a perfect crystal's. Glassy ones have 0.15 to 0.4 of it, and some lie between.", "The hybrid's gaps of these glasses can miss those of real films by about 2 eV either way. Silica's is 9.9 eV against a measured 8.9 (Afanas'ev and Stesmans, 2000), and MgO's barriers on GaN are 2.3 eV for holes and 0.1 for electrons, against a measured 1.2 and 2.8 (Supardan and colleagues, 2019)."], "quench_ps": 13.8, "partly_crystallised": false, "strongest_bragg_peak_of_the_cations": 0.216, "barriers_ev": {"electrons": 1.253, "holes": 1.69}, "r2scan_gap_at_one_k_point_ev": 2.249, "largest_force_left_ev_angstrom": 0.379, "structure_from_learned_potential": {"lattice_angstrom": [[9.567, 5.524, 0.0], [-9.567, 5.524, 0.0], [0.0, 0.0, 46.191]], "sites_fractional": [["Ga", 0.0015, 0.4986, 0.6059], ["Ga", 0.1674, 0.8333, 0.6069], ["Ga", 0.0185, 0.0081, 0.6062], ["Ga", 0.1753, 0.3358, 0.6057], ["Ga", 0.3359, 0.6679, 0.6078], ["Ga", 0.3486, 0.174, 0.6096], ["Ga", 0.5029, 0.5029, 0.609], ["Ga", 0.6668, 0.8338, 0.6071], ["Ga", 0.5032, 0.0013, 0.607], ["Ga", 0.6762, 0.339, 0.6073], ["Ga", 0.835, 0.6772, 0.6081], ["Ga", 0.8458, 0.163, 0.6097], ["N", 0.17, 0.6665, 0.5932], ["N", 0.3367, 0.0026, 0.5942], ["N", 0.1818, 0.1731, 0.5927], ["N", 0.3397, 0.5053, 0.5932], ["N", 0.5013, 0.8344, 0.5935], ["N", 0.5097, 0.3398, 0.5938], ["N", 0.6668, 0.6682, 0.5935], ["N", 0.8412, 0.9976, 0.5942], ["N", 0.6764, 0.1682, 0.595], ["N", 0.8386, 0.5089, 0.5938], ["N", 0.0042, 0.8362, 0.5927], ["N", 0.0036, 0.3311, 0.5935], ["Ga", 0.1675, 0.6668, 0.5512], ["Ga", 0.3335, 0.0009, 0.5517], ["Ga", 0.1691, 0.1674, 0.551], ["Ga", 0.3349, 0.5012, 0.5513], ["Ga", 0.4999, 0.8331, 0.5512], ["Ga", 0.5007, 0.3342, 0.5518], ["Ga", 0.6664, 0.6663, 0.5515], ["Ga", 0.8343, 0.9998, 0.5517], ["Ga", 0.6685, 0.167, 0.552], ["Ga", 0.8337, 0.5016, 0.5515], ["Ga", 0.0001, 0.8333, 0.551], ["Ga", 0.9999, 0.3323, 0.5513], ["N", 0.0, 0.5, 0.5373], ["N", 0.1667, 0.8333, 0.5373], ["N", 0.0, 0.0, 0.5373], ["N", 0.1667, 0.3333, 0.5373], ["N", 0.3333, 0.6667, 0.5373], ["N", 0.3333, 0.1667, 0.5373], ["N", 0.5, 0.5, 0.5373], ["N", 0.6667, 0.8333, 0.5373], ["N", 0.5, 0.0, 0.5373], ["N", 0.6667, 0.3333, 0.5373], ["N", 0.8333, 0.6667, 0.5373], ["N", 0.8333, 0.1667, 0.5373], ["Ga", 0.0, 0.5, 0.495], ["Ga", 0.1667, 0.8333, 0.495], ["Ga", 0.0, 0.0, 0.495], ["Ga", 0.1667, 0.3333, 0.495], ["Ga", 0.3333, 0.6667, 0.495], ["Ga", 0.3333, 0.1667, 0.495], ["Ga", 0.5, 0.5, 0.495], ["Ga", 0.6667, 0.8333, 0.495], ["Ga", 0.5, 0.0, 0.495], ["Ga", 0.6667, 0.3333, 0.495], ["Ga", 0.8333, 0.6667, 0.495], ["Ga", 0.8333, 0.1667, 0.495], ["N", 0.1667, 0.6667, 0.4811], ["N", 0.3333, 1.0, 0.4811], ["N", 0.1667, 0.1667, 0.4811], ["N", 0.3333, 0.5, 0.4811], ["N", 0.5, 0.8333, 0.4811], ["N", 0.5, 0.3333, 0.4811], ["N", 0.6667, 0.6667, 0.4811], ["N", 0.8333, 1.0, 0.4811], ["N", 0.6667, 0.1667, 0.4811], ["N", 0.8333, 0.5, 0.4811], ["N", 0.0, 0.8333, 0.4811], ["N", 1.0, 0.3333, 0.4811], ["Ga", 0.1667, 0.6667, 0.4387], ["Ga", 0.3333, 1.0, 0.4387], ["Ga", 0.1667, 0.1667, 0.4387], ["Ga", 0.3333, 0.5, 0.4387], ["Ga", 0.5, 0.8333, 0.4387], ["Ga", 0.5, 0.3333, 0.4387], ["Ga", 0.6667, 0.6667, 0.4387], ["Ga", 0.8333, 1.0, 0.4387], ["Ga", 0.6667, 0.1667, 0.4387], ["Ga", 0.8333, 0.5, 0.4387], ["Ga", 0.0, 0.8333, 0.4387], ["Ga", 1.0, 0.3333, 0.4387], ["N", 0.0, 0.5, 0.4249], ["N", 0.1667, 0.8333, 0.4249], ["N", 0.0, 0.0, 0.4249], ["N", 0.1667, 0.3333, 0.4249], ["N", 0.3333, 0.6667, 0.4249], ["N", 0.3333, 0.1667, 0.4249], ["N", 0.5, 0.5, 0.4249], ["N", 0.6667, 0.8333, 0.4249], ["N", 0.5, 0.0, 0.4249], ["N", 0.6667, 0.3333, 0.4249], ["N", 0.8333, 0.6667, 0.4249], ["N", 0.8333, 0.1667, 0.4249], ["Ga", 0.0, 0.5, 0.3825], ["Ga", 0.1667, 0.8333, 0.3825], ["Ga", 0.0, 0.0, 0.3825], ["Ga", 0.1667, 0.3333, 0.3825], ["Ga", 0.3333, 0.6667, 0.3825], ["Ga", 0.3333, 0.1667, 0.3825], ["Ga", 0.5, 0.5, 0.3825], ["Ga", 0.6667, 0.8333, 0.3825], ["Ga", 0.5, 0.0, 0.3825], ["Ga", 0.6667, 0.3333, 0.3825], ["Ga", 0.8333, 0.6667, 0.3825], ["Ga", 0.8333, 0.1667, 0.3825], ["N", 0.1667, 0.6667, 0.3687], ["N", 0.3333, 1.0, 0.3687], ["N", 0.1667, 0.1667, 0.3687], ["N", 0.3333, 0.5, 0.3687], ["N", 0.5, 0.8333, 0.3687], ["N", 0.5, 0.3333, 0.3687], ["N", 0.6667, 0.6667, 0.3687], ["N", 0.8333, 1.0, 0.3687], ["N", 0.6667, 0.1667, 0.3687], ["N", 0.8333, 0.5, 0.3687], ["N", 0.0, 0.8333, 0.3687], ["N", 1.0, 0.3333, 0.3687], ["H", 0.3333, 1.0, 0.3466], ["H", 0.1667, 0.1667, 0.3466], ["H", 0.3333, 0.5, 0.3466], ["H", 0.5, 0.8333, 0.3466], ["H", 0.6667, 0.6667, 0.3466], ["H", 0.6667, 0.1667, 0.3466], ["H", 0.8333, 0.5, 0.3466], ["H", 0.0, 0.8333, 0.3466], ["H", 1.0, 0.3333, 0.3466], ["Ga", 0.0032, 0.4941, 0.9985], ["Ga", 0.1631, 0.8276, 0.9992], ["Ga", 0.9955, 0.9931, 0.0036], ["Ga", 0.1658, 0.3273, 0.9981], ["Ga", 0.3324, 0.6623, 0.9999], ["Ga", 0.336, 0.1612, 0.0005], ["Ga", 0.4982, 0.4955, 0.9995], ["Ga", 0.6632, 0.8286, 0.0025], ["Ga", 0.5006, 0.9977, 0.0015], ["Ga", 0.6688, 0.3321, 0.9987], ["Ga", 0.8281, 0.6627, 0.9971], ["Ga", 0.8345, 0.1624, 0.003], ["N", 0.1659, 0.6629, 0.0139], ["N", 0.3309, 0.9934, 0.0142], ["N", 0.1664, 0.1613, 0.0135], ["N", 0.3307, 0.4942, 0.0134], ["N", 0.4983, 0.8294, 0.0146], ["N", 0.5014, 0.3299, 0.0138], ["N", 0.6647, 0.6626, 0.0139], ["N", 0.8301, 0.9948, 0.0165], ["N", 0.6685, 0.1661, 0.0142], ["N", 0.8354, 0.4984, 0.0124], ["N", 0.9961, 0.8263, 0.0137], ["N", 0.0014, 0.3283, 0.0139], ["Ga", 0.1666, 0.6662, 0.0557], ["Ga", 0.3324, 0.9988, 0.0562], ["Ga", 0.1674, 0.1671, 0.056], ["Ga", 0.3331, 0.4992, 0.0556], ["Ga", 0.4994, 0.8325, 0.0566], ["Ga", 0.5007, 0.3332, 0.0559], ["Ga", 0.667, 0.6656, 0.056], ["Ga", 0.8328, 0.9994, 0.0578], ["Ga", 0.6667, 0.1673, 0.0564], ["Ga", 0.834, 0.5001, 0.055], ["Ga", 0.9994, 0.8311, 0.056], ["Ga", 0.0012, 0.3338, 0.0561], ["N", 0.0, 0.5, 0.0701], ["N", 0.1667, 0.8333, 0.0701], ["N", 0.0, 0.0, 0.0701], ["N", 0.1667, 0.3333, 0.0701], ["N", 0.3333, 0.6667, 0.0701], ["N", 0.3333, 0.1667, 0.0701], ["N", 0.5, 0.5, 0.0701], ["N", 0.6667, 0.8333, 0.0701], ["N", 0.5, 0.0, 0.0701], ["N", 0.6667, 0.3333, 0.0701], ["N", 0.8333, 0.6667, 0.0701], ["N", 0.8333, 0.1667, 0.0701], ["Ga", 0.0, 0.5, 0.1125], ["Ga", 0.1667, 0.8333, 0.1125], ["Ga", 0.0, 0.0, 0.1125], ["Ga", 0.1667, 0.3333, 0.1125], ["Ga", 0.3333, 0.6667, 0.1125], ["Ga", 0.3333, 0.1667, 0.1125], ["Ga", 0.5, 0.5, 0.1125], ["Ga", 0.6667, 0.8333, 0.1125], ["Ga", 0.5, 0.0, 0.1125], ["Ga", 0.6667, 0.3333, 0.1125], ["Ga", 0.8333, 0.6667, 0.1125], ["Ga", 0.8333, 0.1667, 0.1125], ["N", 0.1667, 0.6667, 0.1263], ["N", 0.3333, 1.0, 0.1263], ["N", 0.1667, 0.1667, 0.1263], ["N", 0.3333, 0.5, 0.1263], ["N", 0.5, 0.8333, 0.1263], ["N", 0.5, 0.3333, 0.1263], ["N", 0.6667, 0.6667, 0.1263], ["N", 0.8333, 1.0, 0.1263], ["N", 0.6667, 0.1667, 0.1263], ["N", 0.8333, 0.5, 0.1263], ["N", 0.0, 0.8333, 0.1263], ["N", 1.0, 0.3333, 0.1263], ["Ga", 0.1667, 0.6667, 0.1687], ["Ga", 0.3333, 1.0, 0.1687], ["Ga", 0.1667, 0.1667, 0.1687], ["Ga", 0.3333, 0.5, 0.1687], ["Ga", 0.5, 0.8333, 0.1687], ["Ga", 0.5, 0.3333, 0.1687], ["Ga", 0.6667, 0.6667, 0.1687], ["Ga", 0.8333, 1.0, 0.1687], ["Ga", 0.6667, 0.1667, 0.1687], ["Ga", 0.8333, 0.5, 0.1687], ["Ga", 0.0, 0.8333, 0.1687], ["Ga", 1.0, 0.3333, 0.1687], ["N", 0.0, 0.5, 0.1825], ["N", 0.1667, 0.8333, 0.1825], ["N", 0.0, 0.0, 0.1825], ["N", 0.1667, 0.3333, 0.1825], ["N", 0.3333, 0.6667, 0.1825], ["N", 0.3333, 0.1667, 0.1825], ["N", 0.5, 0.5, 0.1825], ["N", 0.6667, 0.8333, 0.1825], ["N", 0.5, 0.0, 0.1825], ["N", 0.6667, 0.3333, 0.1825], ["N", 0.8333, 0.6667, 0.1825], ["N", 0.8333, 0.1667, 0.1825], ["Ga", 0.0, 0.5, 0.2249], ["Ga", 0.1667, 0.8333, 0.2249], ["Ga", 0.0, 0.0, 0.2249], ["Ga", 0.1667, 0.3333, 0.2249], ["Ga", 0.3333, 0.6667, 0.2249], ["Ga", 0.3333, 0.1667, 0.2249], ["Ga", 0.5, 0.5, 0.2249], ["Ga", 0.6667, 0.8333, 0.2249], ["Ga", 0.5, 0.0, 0.2249], ["Ga", 0.6667, 0.3333, 0.2249], ["Ga", 0.8333, 0.6667, 0.2249], ["Ga", 0.8333, 0.1667, 0.2249], ["N", 0.1667, 0.6667, 0.2388], ["N", 0.3333, 1.0, 0.2388], ["N", 0.1667, 0.1667, 0.2388], ["N", 0.3333, 0.5, 0.2388], ["N", 0.5, 0.8333, 0.2388], ["N", 0.5, 0.3333, 0.2388], ["N", 0.6667, 0.6667, 0.2388], ["N", 0.8333, 1.0, 0.2388], ["N", 0.6667, 0.1667, 0.2388], ["N", 0.8333, 0.5, 0.2388], ["N", 0.0, 0.8333, 0.2388], ["N", 1.0, 0.3333, 0.2388], ["H", 0.3333, 1.0, 0.2608], ["H", 0.1667, 0.1667, 0.2608], ["H", 0.3333, 0.5, 0.2608], ["H", 0.5, 0.8333, 0.2608], ["H", 0.6667, 0.6667, 0.2608], ["H", 0.6667, 0.1667, 0.2608], ["H", 0.8333, 0.5, 0.2608], ["H", 0.0, 0.8333, 0.2608], ["H", 1.0, 0.3333, 0.2608], ["O", 0.4133, 0.753, 0.7692], ["O", 0.8001, 0.9064, 0.7142], ["O", 0.8177, 0.6589, 0.9576], ["O", 0.6814, 0.9153, 0.7865], ["O", 0.395, 0.4629, 0.7838], ["O", 0.3017, 0.5171, 0.7188], ["O", 0.9538, 0.738, 0.8934], ["O", 0.6184, 0.4968, 0.9009], ["O", 0.5356, 0.1935, 0.8994], ["Y", 0.3904, 0.9124, 0.7997], ["B", 0.0731, 0.4079, 0.7691], ["O", 0.0571, 0.0317, 0.6459], ["Y", 0.6295, 0.6729, 0.9289], ["O", 0.3449, 0.1689, 0.7999], ["O", 0.8227, 0.1998, 0.8984], ["B", 0.8267, 0.9883, 0.9611], ["O", 0.1408, 0.3461, 0.7528], ["Y", 0.1513, 0.7551, 0.8718], ["Y", 0.5757, 0.3992, 0.6764], ["O", 0.993, 0.484, 0.6458], ["O", 0.3316, 0.6661, 0.6493], ["O", 0.0519, 0.9895, 0.8358], ["B", 0.3596, 0.6702, 0.8426], ["Y", 0.9662, 0.1105, 0.7338], ["Y", 0.0386, 0.7929, 0.8068], ["O", 0.4513, 0.8037, 0.8328], ["O", 0.6032, 0.2171, 0.7051], ["O", 0.3123, 0.9792, 0.8909], ["O", 0.2315, 0.2686, 0.8456], ["Y", 0.0414, 0.1465, 0.8705], ["O", 0.4209, 0.5854, 0.9068], ["Y", 0.6788, 0.1154, 0.8582], ["O", 0.1766, 0.6672, 0.9117], ["Y", 0.1498, 0.4789, 0.6701], ["Y", 0.612, 0.9432, 0.744], ["O", 0.1475, 0.6496, 0.6957], ["O", 0.0063, 0.8168, 0.7016], ["O", 0.2227, 0.6218, 0.8498], ["Y", 0.4271, 0.1409, 0.7344], ["O", 0.0212, 0.4853, 0.9594], ["O", 0.6947, 0.3409, 0.6473], ["O", 0.7752, 0.3303, 0.8405], ["Y", 0.8609, 0.9194, 0.666], ["O", 0.509, 0.4976, 0.9602], ["O", 0.8245, 0.113, 0.9625], ["Y", 0.479, 0.4682, 0.7423], ["O", 0.7885, 0.8179, 0.8976], ["O", 0.0314, 0.9842, 0.9006], ["O", 0.8816, 0.6778, 0.7691], ["Y", 0.6764, 0.151, 0.9358], ["O", 0.5015, 0.9984, 0.6472], ["B", 0.9221, 0.3381, 0.8947], ["O", 0.8378, 0.7124, 0.6479], ["O", 0.4592, 0.8279, 0.7073], ["Y", 0.2176, 0.2712, 0.7978], ["O", 0.1914, 0.8108, 0.7745], ["Y", 0.4985, 0.33, 0.9337], ["Y", 0.3226, 0.8514, 0.6731], ["Y", 0.8062, 0.7054, 0.7248], ["O", 0.5048, 0.5133, 0.649], ["O", 0.2863, 0.2689, 0.9048], ["O", 0.7884, 0.74, 0.8093], ["O", 0.3865, 0.204, 0.6492], ["Y", 0.2363, 0.703, 0.74], ["O", 0.3434, 0.6717, 0.9603], ["Y", 0.4201, 0.4435, 0.8726], ["O", 0.5087, 0.0, 0.9621], ["O", 0.068, 0.3803, 0.7977], ["O", 0.1172, 0.0562, 0.7113], ["O", 0.6007, 0.3519, 0.7589], ["Y", 0.5243, 0.6875, 0.7989], ["O", 0.1529, 0.8181, 0.9592], ["Y", 0.8704, 0.9799, 0.8099], ["O", 0.4099, 0.5804, 0.84], ["Y", 0.2926, 0.0911, 0.8462], ["O", 0.6618, 0.6576, 0.7647], ["O", 0.5156, 0.0553, 0.7639], ["O", 0.8042, 0.5165, 0.7049], ["Y", 0.509, 0.6834, 0.6764], ["O", 0.6009, 0.5929, 0.7052], ["B", 0.9213, 0.8459, 0.8971], ["O", 0.1922, 0.343, 0.6451], ["B", 0.1879, 0.3926, 0.7241], ["O", 0.052, 0.3637, 0.8847], ["B", 0.1262, 0.9375, 0.7083], ["O", 0.8917, 0.4442, 0.8972], ["O", 0.6572, 0.8323, 0.6474], ["Y", 0.0094, 0.4374, 0.8384], ["O", 0.0222, 0.0838, 0.7769], ["Y", 0.3385, 0.8394, 0.9369], ["O", 0.8489, 0.1308, 0.6499], ["O", 0.1502, 0.8106, 0.6461], ["B", 0.4536, 0.0511, 0.896], ["Y", 0.7812, 0.3558, 0.7356], ["O", 0.87, 0.1219, 0.8425], ["O", 0.5047, 0.0981, 0.8328], ["Y", 0.5738, 0.2903, 0.8072], ["Y", 0.1552, 0.1233, 0.9383], ["O", 0.0277, 0.4825, 0.7544], ["O", 0.5244, 0.9784, 0.9009], ["O", 0.9534, 0.9931, 0.9632], ["O", 0.9736, 0.6185, 0.8391], ["Y", 0.2203, 0.2017, 0.6723], ["O", 0.7022, 0.863, 0.9616], ["O", 0.5699, 0.4188, 0.8415], ["O", 0.6652, 0.3156, 0.9586], ["O", 0.2275, 0.8827, 0.8327], ["O", 0.1652, 0.3112, 0.9584], ["Y", 0.2214, 0.497, 0.9298], ["Y", 0.7651, 0.5077, 0.8666], ["Y", 0.6834, 0.159, 0.6669], ["O", 0.107, 0.3012, 0.7032], ["O", 0.3365, 0.1559, 0.9606], ["O", 0.8025, 0.1654, 0.7342], ["Y", 0.9729, 0.6237, 0.9358], ["B", 0.7751, 0.6866, 0.782], ["O", 0.3941, 0.299, 0.7102], ["Y", 0.9669, 0.6405, 0.6696], ["O", 0.2547, 0.9446, 0.7115]]}, "structure_after_r2scan": {"lattice_angstrom": [[9.567, 5.524, 0.0], [-9.567, 5.524, 0.0], [0.0, 0.0, 46.191]], "sites_fractional": [["Ga", 0.9976, 0.4998, 0.6066], ["Ga", 0.1648, 0.834, 0.6077], ["Ga", 0.0158, 0.0078, 0.6058], ["Ga", 0.1716, 0.3363, 0.6062], ["Ga", 0.3321, 0.6678, 0.6075], ["Ga", 0.3439, 0.1736, 0.6096], ["Ga", 0.5011, 0.502, 0.608], ["Ga", 0.6615, 0.8319, 0.6047], ["Ga", 0.499, 0.0015, 0.6065], ["Ga", 0.672, 0.3342, 0.6089], ["Ga", 0.8322, 0.677, 0.6085], ["Ga", 0.8377, 0.163, 0.6097], ["N", 0.1663, 0.6669, 0.5936], ["N", 0.3321, 0.0026, 0.5941], ["N", 0.1785, 0.1742, 0.5928], ["N", 0.3365, 0.5049, 0.5933], ["N", 0.4959, 0.8339, 0.5927], ["N", 0.5073, 0.3377, 0.5941], ["N", 0.6655, 0.6674, 0.5928], ["N", 0.8387, 0.9988, 0.5943], ["N", 0.6721, 0.1671, 0.5945], ["N", 0.8332, 0.5065, 0.5947], ["N", 0.0017, 0.8355, 0.5929], ["N", 0.9996, 0.3319, 0.5942], ["Ga", 0.1669, 0.667, 0.5514], ["Ga", 0.3327, 0.0008, 0.5517], ["Ga", 0.1692, 0.1679, 0.551], ["Ga", 0.3343, 0.5011, 0.5513], ["Ga", 0.4986, 0.8331, 0.5508], ["Ga", 0.5009, 0.3337, 0.5519], ["Ga", 0.6666, 0.6659, 0.551], ["Ga", 0.8345, 0.0005, 0.5515], ["Ga", 0.668, 0.1672, 0.5519], ["Ga", 0.8326, 0.501, 0.552], ["Ga", 0.9999, 0.833, 0.5511], ["Ga", 0.9994, 0.3326, 0.5516], ["N", 0.0, 0.5, 0.5373], ["N", 0.1667, 0.8333, 0.5373], ["N", 0.0, 0.0, 0.5373], ["N", 0.1667, 0.3333, 0.5373], ["N", 0.3333, 0.6667, 0.5373], ["N", 0.3333, 0.1667, 0.5373], ["N", 0.5, 0.5, 0.5373], ["N", 0.6667, 0.8333, 0.5373], ["N", 0.5, 0.0, 0.5373], ["N", 0.6667, 0.3333, 0.5373], ["N", 0.8333, 0.6667, 0.5373], ["N", 0.8333, 0.1667, 0.5373], ["Ga", 0.0, 0.5, 0.495], ["Ga", 0.1667, 0.8333, 0.495], ["Ga", 0.0, 0.0, 0.495], ["Ga", 0.1667, 0.3333, 0.495], ["Ga", 0.3333, 0.6667, 0.495], ["Ga", 0.3333, 0.1667, 0.495], ["Ga", 0.5, 0.5, 0.495], ["Ga", 0.6667, 0.8333, 0.495], ["Ga", 0.5, 0.0, 0.495], ["Ga", 0.6667, 0.3333, 0.495], ["Ga", 0.8333, 0.6667, 0.495], ["Ga", 0.8333, 0.1667, 0.495], ["N", 0.1667, 0.6667, 0.4811], ["N", 0.3333, 1.0, 0.4811], ["N", 0.1667, 0.1667, 0.4811], ["N", 0.3333, 0.5, 0.4811], ["N", 0.5, 0.8333, 0.4811], ["N", 0.5, 0.3333, 0.4811], ["N", 0.6667, 0.6667, 0.4811], ["N", 0.8333, 1.0, 0.4811], ["N", 0.6667, 0.1667, 0.4811], ["N", 0.8333, 0.5, 0.4811], ["N", 0.0, 0.8333, 0.4811], ["N", 1.0, 0.3333, 0.4811], ["Ga", 0.1667, 0.6667, 0.4387], ["Ga", 0.3333, 1.0, 0.4387], ["Ga", 0.1667, 0.1667, 0.4387], ["Ga", 0.3333, 0.5, 0.4387], ["Ga", 0.5, 0.8333, 0.4387], ["Ga", 0.5, 0.3333, 0.4387], ["Ga", 0.6667, 0.6667, 0.4387], ["Ga", 0.8333, 1.0, 0.4387], ["Ga", 0.6667, 0.1667, 0.4387], ["Ga", 0.8333, 0.5, 0.4387], ["Ga", 0.0, 0.8333, 0.4387], ["Ga", 1.0, 0.3333, 0.4387], ["N", 0.0, 0.5, 0.4249], ["N", 0.1667, 0.8333, 0.4249], ["N", 0.0, 0.0, 0.4249], ["N", 0.1667, 0.3333, 0.4249], ["N", 0.3333, 0.6667, 0.4249], ["N", 0.3333, 0.1667, 0.4249], ["N", 0.5, 0.5, 0.4249], ["N", 0.6667, 0.8333, 0.4249], ["N", 0.5, 0.0, 0.4249], ["N", 0.6667, 0.3333, 0.4249], ["N", 0.8333, 0.6667, 0.4249], ["N", 0.8333, 0.1667, 0.4249], ["Ga", 0.0, 0.5, 0.3825], ["Ga", 0.1667, 0.8333, 0.3825], ["Ga", 0.0, 0.0, 0.3825], ["Ga", 0.1667, 0.3333, 0.3825], ["Ga", 0.3333, 0.6667, 0.3825], ["Ga", 0.3333, 0.1667, 0.3825], ["Ga", 0.5, 0.5, 0.3825], ["Ga", 0.6667, 0.8333, 0.3825], ["Ga", 0.5, 0.0, 0.3825], ["Ga", 0.6667, 0.3333, 0.3825], ["Ga", 0.8333, 0.6667, 0.3825], ["Ga", 0.8333, 0.1667, 0.3825], ["N", 0.1667, 0.6667, 0.3687], ["N", 0.3333, 1.0, 0.3687], ["N", 0.1667, 0.1667, 0.3687], ["N", 0.3333, 0.5, 0.3687], ["N", 0.5, 0.8333, 0.3687], ["N", 0.5, 0.3333, 0.3687], ["N", 0.6667, 0.6667, 0.3687], ["N", 0.8333, 1.0, 0.3687], ["N", 0.6667, 0.1667, 0.3687], ["N", 0.8333, 0.5, 0.3687], ["N", 0.0, 0.8333, 0.3687], ["N", 1.0, 0.3333, 0.3687], ["H", 0.3333, 1.0, 0.3466], ["H", 0.1667, 0.1667, 0.3466], ["H", 0.3333, 0.5, 0.3466], ["H", 0.5, 0.8333, 0.3466], ["H", 0.6667, 0.6667, 0.3466], ["H", 0.6667, 0.1667, 0.3466], ["H", 0.8333, 0.5, 0.3466], ["H", 0.0, 0.8333, 0.3466], ["H", 1.0, 0.3333, 0.3466], ["Ga", 0.0004, 0.4976, 0.9983], ["Ga", 0.1597, 0.8298, 0.9997], ["Ga", 0.996, 0.9958, 0.0029], ["Ga", 0.1653, 0.3306, 0.9972], ["Ga", 0.3307, 0.666, 0.0], ["Ga", 0.335, 0.1641, 0.9993], ["Ga", 0.4966, 0.4987, 0.9991], ["Ga", 0.6635, 0.832, 0.0028], ["Ga", 0.4987, 0.9991, 0.0017], ["Ga", 0.6672, 0.3345, 0.9983], ["Ga", 0.825, 0.665, 0.9977], ["Ga", 0.8343, 0.1653, 0.003], ["N", 0.1637, 0.6651, 0.0139], ["N", 0.3293, 0.9965, 0.0139], ["N", 0.1661, 0.1648, 0.0128], ["N", 0.3291, 0.497, 0.013], ["N", 0.4977, 0.8317, 0.0146], ["N", 0.5002, 0.3325, 0.0131], ["N", 0.662, 0.6648, 0.0141], ["N", 0.8311, 0.9981, 0.0163], ["N", 0.6678, 0.1683, 0.0138], ["N", 0.8333, 0.5003, 0.0124], ["N", 0.9936, 0.8288, 0.0139], ["N", 0.0013, 0.3321, 0.0133], ["Ga", 0.1661, 0.6664, 0.0558], ["Ga", 0.3321, 0.9995, 0.0561], ["Ga", 0.1674, 0.1676, 0.0557], ["Ga", 0.3327, 0.4995, 0.0555], ["Ga", 0.4992, 0.8327, 0.0567], ["Ga", 0.5004, 0.3335, 0.0556], ["Ga", 0.6664, 0.6657, 0.0562], ["Ga", 0.833, 0.9997, 0.0577], ["Ga", 0.6667, 0.1677, 0.0563], ["Ga", 0.8336, 0.5003, 0.055], ["Ga", 0.9989, 0.8317, 0.0561], ["Ga", 0.0015, 0.3345, 0.0559], ["N", 0.0, 0.5, 0.0701], ["N", 0.1667, 0.8333, 0.0701], ["N", 0.0, 0.0, 0.0701], ["N", 0.1667, 0.3333, 0.0701], ["N", 0.3333, 0.6667, 0.0701], ["N", 0.3333, 0.1667, 0.0701], ["N", 0.5, 0.5, 0.0701], ["N", 0.6667, 0.8333, 0.0701], ["N", 0.5, 0.0, 0.0701], ["N", 0.6667, 0.3333, 0.0701], ["N", 0.8333, 0.6667, 0.0701], ["N", 0.8333, 0.1667, 0.0701], ["Ga", 0.0, 0.5, 0.1125], ["Ga", 0.1667, 0.8333, 0.1125], ["Ga", 0.0, 0.0, 0.1125], ["Ga", 0.1667, 0.3333, 0.1125], ["Ga", 0.3333, 0.6667, 0.1125], ["Ga", 0.3333, 0.1667, 0.1125], ["Ga", 0.5, 0.5, 0.1125], ["Ga", 0.6667, 0.8333, 0.1125], ["Ga", 0.5, 0.0, 0.1125], ["Ga", 0.6667, 0.3333, 0.1125], ["Ga", 0.8333, 0.6667, 0.1125], ["Ga", 0.8333, 0.1667, 0.1125], ["N", 0.1667, 0.6667, 0.1263], ["N", 0.3333, 1.0, 0.1263], ["N", 0.1667, 0.1667, 0.1263], ["N", 0.3333, 0.5, 0.1263], ["N", 0.5, 0.8333, 0.1263], ["N", 0.5, 0.3333, 0.1263], ["N", 0.6667, 0.6667, 0.1263], ["N", 0.8333, 1.0, 0.1263], ["N", 0.6667, 0.1667, 0.1263], ["N", 0.8333, 0.5, 0.1263], ["N", 0.0, 0.8333, 0.1263], ["N", 1.0, 0.3333, 0.1263], ["Ga", 0.1667, 0.6667, 0.1687], ["Ga", 0.3333, 1.0, 0.1687], ["Ga", 0.1667, 0.1667, 0.1687], ["Ga", 0.3333, 0.5, 0.1687], ["Ga", 0.5, 0.8333, 0.1687], ["Ga", 0.5, 0.3333, 0.1687], ["Ga", 0.6667, 0.6667, 0.1687], ["Ga", 0.8333, 1.0, 0.1687], ["Ga", 0.6667, 0.1667, 0.1687], ["Ga", 0.8333, 0.5, 0.1687], ["Ga", 0.0, 0.8333, 0.1687], ["Ga", 1.0, 0.3333, 0.1687], ["N", 0.0, 0.5, 0.1825], ["N", 0.1667, 0.8333, 0.1825], ["N", 0.0, 0.0, 0.1825], ["N", 0.1667, 0.3333, 0.1825], ["N", 0.3333, 0.6667, 0.1825], ["N", 0.3333, 0.1667, 0.1825], ["N", 0.5, 0.5, 0.1825], ["N", 0.6667, 0.8333, 0.1825], ["N", 0.5, 0.0, 0.1825], ["N", 0.6667, 0.3333, 0.1825], ["N", 0.8333, 0.6667, 0.1825], ["N", 0.8333, 0.1667, 0.1825], ["Ga", 0.0, 0.5, 0.2249], ["Ga", 0.1667, 0.8333, 0.2249], ["Ga", 0.0, 0.0, 0.2249], ["Ga", 0.1667, 0.3333, 0.2249], ["Ga", 0.3333, 0.6667, 0.2249], ["Ga", 0.3333, 0.1667, 0.2249], ["Ga", 0.5, 0.5, 0.2249], ["Ga", 0.6667, 0.8333, 0.2249], ["Ga", 0.5, 0.0, 0.2249], ["Ga", 0.6667, 0.3333, 0.2249], ["Ga", 0.8333, 0.6667, 0.2249], ["Ga", 0.8333, 0.1667, 0.2249], ["N", 0.1667, 0.6667, 0.2388], ["N", 0.3333, 1.0, 0.2388], ["N", 0.1667, 0.1667, 0.2388], ["N", 0.3333, 0.5, 0.2388], ["N", 0.5, 0.8333, 0.2388], ["N", 0.5, 0.3333, 0.2388], ["N", 0.6667, 0.6667, 0.2388], ["N", 0.8333, 1.0, 0.2388], ["N", 0.6667, 0.1667, 0.2388], ["N", 0.8333, 0.5, 0.2388], ["N", 0.0, 0.8333, 0.2388], ["N", 1.0, 0.3333, 0.2388], ["H", 0.3333, 1.0, 0.2608], ["H", 0.1667, 0.1667, 0.2608], ["H", 0.3333, 0.5, 0.2608], ["H", 0.5, 0.8333, 0.2608], ["H", 0.6667, 0.6667, 0.2608], ["H", 0.6667, 0.1667, 0.2608], ["H", 0.8333, 0.5, 0.2608], ["H", 0.0, 0.8333, 0.2608], ["H", 1.0, 0.3333, 0.2608], ["O", 0.3601, 0.78, 0.7652], ["O", 0.8241, 0.9101, 0.71], ["O", 0.8068, 0.661, 0.9585], ["O", 0.6442, 0.9176, 0.7788], ["O", 0.3603, 0.4738, 0.7816], ["O", 0.28, 0.5089, 0.7175], ["O", 0.9343, 0.7535, 0.8956], ["O", 0.601, 0.5171, 0.9001], ["O", 0.5342, 0.2054, 0.8965], ["Y", 0.3459, 0.9445, 0.8011], ["B", 0.0425, 0.4179, 0.7699], ["O", 0.0478, 0.0316, 0.6457], ["Y", 0.6071, 0.6825, 0.9292], ["O", 0.3208, 0.184, 0.8006], ["O", 0.8168, 0.2132, 0.8982], ["B", 0.8289, 0.9931, 0.9609], ["O", 0.1035, 0.3564, 0.7523], ["Y", 0.1303, 0.7796, 0.8729], ["Y", 0.5623, 0.3929, 0.6758], ["O", 0.9889, 0.4957, 0.6467], ["O", 0.3217, 0.6647, 0.6493], ["O", 0.9714, 0.9893, 0.8357], ["B", 0.331, 0.6908, 0.8398], ["Y", 0.9401, 0.1068, 0.7331], ["Y", 0.9958, 0.8263, 0.8115], ["O", 0.4159, 0.8215, 0.828], ["O", 0.5649, 0.2059, 0.7072], ["O", 0.304, 0.9935, 0.895], ["O", 0.1983, 0.2745, 0.8468], ["Y", 0.9942, 0.1439, 0.8684], ["O", 0.3986, 0.5973, 0.9071], ["Y", 0.6596, 0.1516, 0.8592], ["O", 0.1621, 0.6819, 0.9111], ["Y", 0.1408, 0.4795, 0.6709], ["Y", 0.561, 0.9671, 0.7423], ["O", 0.1455, 0.6531, 0.6972], ["O", 0.0182, 0.8004, 0.714], ["O", 0.1959, 0.6479, 0.8479], ["Y", 0.3878, 0.156, 0.7358], ["O", 0.0113, 0.4926, 0.9585], ["O", 0.6786, 0.3205, 0.649], ["O", 0.7509, 0.3565, 0.8373], ["Y", 0.8448, 0.929, 0.6628], ["O", 0.5015, 0.5034, 0.9596], ["O", 0.8271, 0.1185, 0.962], ["Y", 0.4563, 0.4806, 0.7404], ["O", 0.7744, 0.8409, 0.9001], ["O", 0.0202, 0.0018, 0.8993], ["O", 0.8496, 0.697, 0.7731], ["Y", 0.6739, 0.1514, 0.937], ["O", 0.4873, 0.9986, 0.6461], ["B", 0.9128, 0.3526, 0.8935], ["O", 0.8372, 0.718, 0.6485], ["O", 0.5086, 0.8749, 0.6988], ["Y", 0.1903, 0.2817, 0.7992], ["O", 0.146, 0.8448, 0.7781], ["Y", 0.5002, 0.3427, 0.9324], ["Y", 0.3202, 0.8498, 0.6741], ["Y", 0.7919, 0.7075, 0.7259], ["O", 0.5056, 0.5149, 0.6477], ["O", 0.3026, 0.2677, 0.901], ["O", 0.7361, 0.7555, 0.8098], ["O", 0.3719, 0.2053, 0.6493], ["Y", 0.1583, 0.7151, 0.7437], ["O", 0.3337, 0.68, 0.9604], ["Y", 0.3927, 0.4635, 0.8723], ["O", 0.5032, 0.0016, 0.9623], ["O", 0.0501, 0.4011, 0.7988], ["O", 0.1354, 0.0551, 0.7172], ["O", 0.5745, 0.3716, 0.7574], ["Y", 0.4754, 0.7016, 0.7934], ["O", 0.1416, 0.8222, 0.9598], ["Y", 0.8192, 0.9978, 0.8074], ["O", 0.3815, 0.6007, 0.8379], ["Y", 0.3101, 0.145, 0.8545], ["O", 0.629, 0.6686, 0.7634], ["O", 0.4968, 0.0953, 0.7683], ["O", 0.7929, 0.5153, 0.7055], ["Y", 0.5046, 0.6835, 0.6741], ["O", 0.5918, 0.5972, 0.7044], ["B", 0.9055, 0.8638, 0.8984], ["O", 0.1837, 0.3439, 0.6458], ["B", 0.1618, 0.3913, 0.7242], ["O", 0.0438, 0.3805, 0.8843], ["B", 0.1331, 0.9309, 0.7157], ["O", 0.876, 0.4549, 0.8932], ["O", 0.644, 0.8285, 0.6443], ["Y", 0.9863, 0.4621, 0.8386], ["O", 0.9903, 0.097, 0.7775], ["Y", 0.3267, 0.8488, 0.9371], ["O", 0.8315, 0.1281, 0.65], ["O", 0.1478, 0.8166, 0.6473], ["B", 0.4462, 0.0614, 0.8977], ["Y", 0.7449, 0.3489, 0.7356], ["O", 0.8369, 0.1489, 0.8399], ["O", 0.4819, 0.1175, 0.8343], ["Y", 0.5481, 0.3027, 0.8049], ["Y", 0.1572, 0.137, 0.9361], ["O", 0.9824, 0.4845, 0.7567], ["O", 0.5154, 0.9881, 0.9021], ["O", 0.956, 0.9984, 0.9623], ["O", 0.9467, 0.6437, 0.8404], ["Y", 0.2057, 0.1973, 0.6728], ["O", 0.7025, 0.8695, 0.962], ["O", 0.5238, 0.4041, 0.8437], ["O", 0.6623, 0.319, 0.9579], ["O", 0.1945, 0.9299, 0.8376], ["O", 0.1633, 0.3202, 0.9569], ["Y", 0.1992, 0.5085, 0.9309], ["Y", 0.7372, 0.5208, 0.8654], ["Y", 0.66, 0.1343, 0.6717], ["O", 0.0854, 0.2913, 0.7037], ["O", 0.3354, 0.1653, 0.9592], ["O", 0.7739, 0.1612, 0.7289], ["Y", 0.9602, 0.6345, 0.9359], ["B", 0.7362, 0.7034, 0.7829], ["O", 0.3786, 0.3109, 0.7083], ["Y", 0.9652, 0.6493, 0.6716], ["O", 0.2647, 0.9353, 0.717]]}, "definitions": "The barrier for holes is the channel's valence edge less the insulator's, and that for electrons is the insulator's conduction edge less the channel's. By our own rule, the glass's valence edge passes over one filled level for every 20 anions, which in oxides usually puts it 0.2 to 0.7 eV under the highest, and with nitrogen can put it further. Its conduction edge passes over up to as many empty levels that are spread over fewer than ten atoms.", "run_times": ["r²SCAN and HSE06 on the channel's crystal (4 atoms): 11 s on 16 vCPUs (Intel Xeon).", "melt, quench and vibrations of the glass with PET-MAD, 6 runs (100 atoms): 907 to 968 s each on 4 vCPUs (Intel Xeon).", "r²SCAN relaxation of the glass in the DFT code, 6 runs (100 atoms): 92 to 464 s each on 16 vCPUs (AMD EPYC, Intel Xeon).", "levels of the glass in the DFT code, once with HSE06 and twice with dielectric-dependent PBE0, 6 runs (100 atoms): 196 to 310 s each on 16 vCPUs (AMD EPYC, Intel Xeon).", "melt and quench of the insulator on the channel with PET-MAD, 10 runs (287 atoms): 517 to 1,696 s each on 16 vCPUs (AMD EPYC, Intel Xeon).", "r²SCAN relaxation of the stack in the DFT code, 10 runs (377 atoms): 477 to 1,384 s each on 16 vCPUs (Intel Xeon)."]}